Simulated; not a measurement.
{"material": "amorphous Ta₀.₇In₀.₃O₂.₂ on GaN", "family": "amorphous insulators on GaN and silicon carbide", "design": {"channel": "GaN", "host": "Ta", "guest": "In", "share": 0.3, "nitrogen": 0}, "what": "one cell of amorphous Ta₀.₇In₀.₃O₂.₂", "formula": "In9Ta21O66", "method": "Quenched from the melt with the learned potential PET-MAD, which also gave the vibrations, and relaxed with its cell in r²SCAN (our DFT code). The gap with vibrations is from one snapshot, so its difference from the gap at rest is noisy. A gap is at Γ. It passes over one filled level for every 20 anions, and up to as many empty ones that are spread over fewer than ten atoms. The optical permittivity is from r²SCAN in VASP.", "check_against_measurements": {"summary": "Barriers for holes were compared with 18 photoemission values from three groups, mostly of simple oxides on GaN. A change of insulator within one group's values was 0.63 eV off, against 1.03 eV for predicting no change, but among the metal oxides alone it was hardly better than predicting no change. Barriers for electrons failed the same check (1.6 eV off, no better than no change), and oxynitrides, the interface's own dipole and the other properties are unchecked.", "properties": {"barrier for holes": {"bar": "missed, with an error in a change of 0.63 eV, where 0.5 was allowed and predicting no change gives 1.03", "least_change_taken_as_resolved": "0.65 eV"}}, "failed": {"barrier for electrons": "an error in a change of 1.63 eV, against a bar of 0.50 and 1.60 for predicting no change"}}, "known_limit": "Against 12 measured cases on GaN and SiC, ten of this method's conduction edges were within about 0.8 eV, as often high as low. MgO's was about 3 eV too low, and that of an oxide of Al and Ti 1.5 eV too high. So a change in the barrier for electrons between insulators was no better than predicting none.", "caveats": ["By our own rule, a cell is partly crystallised if its cations' strongest Bragg peak is over half a perfect crystal's. Glassy ones have 0.15 to 0.4 of it, and some lie between.", "The hybrid's gaps of these glasses can miss those of real films by about 2 eV either way. Silica's is 9.9 eV against a measured 8.9 (Afanas'ev and Stesmans, 2000), and MgO's barriers on GaN are 2.3 eV for holes and 0.1 for electrons, against a measured 1.2 and 2.8 (Supardan and colleagues, 2019)."], "quench_ps": 14.1, "partly_crystallised": false, "density_g_cm3": 6.923, "optical_permittivity_zz": 3.885, "gap_ev": {"r2scan": 3.652, "hse06": 4.706, "dielectric_dependent_pbe0": 5.534, "dielectric_dependent_pbe0_with_vibrations": 5.519}, "cations": {"In": {"anions_around": 5.444, "median_bond_angstrom": 2.156}, "Ta": {"anions_around": 5.476, "median_bond_angstrom": 1.953}}, "largest_force_left_ev_angstrom": 0.029, "structure_from_learned_potential": {"lattice_angstrom": [[11.27, 0.0, 0.0], [0.0, 11.27, 0.0], [0.0, 0.0, 11.27]], "sites_fractional": [["Ta", 0.2015, 0.6499, 0.0588], ["In", 0.1551, 0.9681, 0.0498], ["O", 0.7745, 0.6207, 0.3989], ["In", 0.0062, 0.0426, 0.7702], ["O", 0.3233, 0.3845, 0.491], ["O", 0.5285, 0.9396, 0.8605], ["O", 0.4708, 0.2095, 0.1331], ["Ta", 0.792, 0.4866, 0.0227], ["O", 0.0179, 0.5496, 0.4905], ["O", 0.4197, 0.9031, 0.3188], ["O", 0.0798, 0.8053, 0.1068], ["O", 0.1668, 0.1908, 0.4597], ["Ta", 0.8509, 0.3508, 0.2804], ["O", 0.6842, 0.2887, 0.3132], ["O", 0.8384, 0.9161, 0.2163], ["O", 0.7224, 0.4802, 0.1835], ["O", 0.6788, 0.3201, 0.6708], ["O", 0.3462, 0.712, 0.9538], ["O", 0.3129, 0.5123, 0.0349], ["O", 0.7291, 0.0942, 0.148], ["In", 0.9548, 0.7689, 0.9638], ["O", 0.285, 0.7445, 0.1862], ["Ta", 0.0064, 0.3846, 0.7874], ["O", 0.0166, 0.9492, 0.9229], ["Ta", 0.4678, 0.583, 0.9549], ["O", 0.0631, 0.0467, 0.1996], ["Ta", 0.1801, 0.1315, 0.2959], ["O", 0.6705, 0.8959, 0.4939], ["O", 0.9737, 0.4581, 0.2918], ["O", 0.8506, 0.696, 0.8289], ["In", 0.6504, 0.2565, 0.1219], ["Ta", 0.3238, 0.2184, 0.5167], ["Ta", 0.8536, 0.5642, 0.5309], ["Ta", 0.6325, 0.2401, 0.8096], ["O", 0.9189, 0.2091, 0.3194], ["O", 0.6853, 0.8243, 0.7122], ["O", 0.6132, 0.0794, 0.6962], ["Ta", 0.6842, 0.9718, 0.8056], ["O", 0.7291, 0.1487, 0.4942], ["O", 0.8394, 0.3269, 0.1108], ["O", 0.1714, 0.9638, 0.398], ["Ta", 0.4527, 0.0572, 0.2187], ["Ta", 0.3545, 0.7574, 0.3334], ["Ta", 0.8187, 0.8834, 0.5608], ["O", 0.0495, 0.7258, 0.3401], ["O", 0.2834, 0.0434, 0.1705], ["O", 0.8627, 0.6263, 0.0583], ["Ta", 0.6997, 0.6668, 0.7823], ["O", 0.103, 0.6575, 0.9302], ["O", 0.1243, 0.5562, 0.1688], ["O", 0.2697, 0.2617, 0.9581], ["O", 0.2873, 0.2324, 0.681], ["O", 0.4268, 0.4103, 0.2518], ["Ta", 0.6641, 0.305, 0.4946], ["Ta", 0.7023, 0.9239, 0.112], ["O", 0.753, 0.8885, 0.9551], ["O", 0.6671, 0.5548, 0.9165], ["O", 0.2855, 0.9417, 0.9238], ["O", 0.5622, 0.4472, 0.4622], ["O", 0.3321, 0.8484, 0.6959], ["O", 0.2635, 0.5761, 0.3691], ["In", 0.5593, 0.0428, 0.5151], ["O", 0.5269, 0.5898, 0.1015], ["Ta", 0.3206, 0.326, 0.8198], ["Ta", 0.4163, 0.4828, 0.3912], ["O", 0.8078, 0.4, 0.4654], ["O", 0.2784, 0.7745, 0.4826], ["O", 0.9934, 0.2224, 0.7698], ["O", 0.5809, 0.0618, 0.329], ["O", 0.5342, 0.9729, 0.1014], ["O", 0.5252, 0.7029, 0.8353], ["O", 0.4716, 0.2279, 0.8226], ["O", 0.9064, 0.954, 0.4388], ["O", 0.1723, 0.4147, 0.7896], ["O", 0.8443, 0.9795, 0.7026], ["Ta", 0.0931, 0.5731, 0.3403], ["In", 0.6521, 0.6295, 0.2591], ["In", 0.3219, 0.337, 0.1184], ["O", 0.7172, 0.5755, 0.6486], ["O", 0.1152, 0.9668, 0.6469], ["O", 0.926, 0.4597, 0.6716], ["O", 0.3666, 0.0376, 0.5514], ["O", 0.7302, 0.1188, 0.8816], ["O", 0.3514, 0.1517, 0.3471], ["O", 0.4836, 0.6477, 0.3545], ["Ta", 0.2398, 0.9263, 0.5502], ["In", 0.0106, 0.8894, 0.2821], ["O", 0.8831, 0.7338, 0.5763], ["In", 0.7884, 0.0741, 0.3294], ["O", 0.6473, 0.7872, 0.1801], ["Ta", 0.3905, 0.8459, 0.8468], ["O", 0.4291, 0.454, 0.8447], ["O", 0.5029, 0.2273, 0.5164], ["O", 0.6614, 0.3338, 0.9489], ["O", 0.1828, 0.2746, 0.2175], ["O", 0.919, 0.4299, 0.9202]]}, "structure_after_r2scan": {"lattice_angstrom": [[10.832, 0.316, -0.146], [0.316, 11.582, -0.04], [-0.146, -0.04, 11.27]], "sites_fractional": [["Ta", 0.2016, 0.6519, 0.0611], ["In", 0.1443, 0.9717, 0.0533], ["O", 0.7789, 0.6058, 0.3827], ["In", 0.0006, 0.053, 0.7661], ["O", 0.3182, 0.3891, 0.4649], ["O", 0.5307, 0.9312, 0.8691], ["O", 0.4507, 0.2108, 0.1406], ["Ta", 0.7879, 0.4595, 0.0224], ["O", 0.0309, 0.5498, 0.4953], ["O", 0.4229, 0.9034, 0.3114], ["O", 0.0721, 0.8093, 0.1048], ["O", 0.1532, 0.2024, 0.4653], ["Ta", 0.8678, 0.3454, 0.278], ["O", 0.7088, 0.2669, 0.3255], ["O", 0.828, 0.9216, 0.2323], ["O", 0.7058, 0.4353, 0.1868], ["O", 0.6885, 0.3087, 0.6839], ["O", 0.3398, 0.7103, 0.9487], ["O", 0.3173, 0.5143, 0.0239], ["O", 0.724, 0.1016, 0.1462], ["In", 0.9483, 0.7892, 0.9541], ["O", 0.2848, 0.7456, 0.1875], ["Ta", 0.0088, 0.3858, 0.7839], ["O", 0.0156, 0.9546, 0.9136], ["Ta", 0.469, 0.5783, 0.9423], ["O", 0.0405, 0.0446, 0.1966], ["Ta", 0.1469, 0.1427, 0.2974], ["O", 0.6638, 0.8937, 0.4988], ["O", 0.9807, 0.4574, 0.298], ["O", 0.8486, 0.6847, 0.8424], ["In", 0.6292, 0.2636, 0.1462], ["Ta", 0.3187, 0.2316, 0.5077], ["Ta", 0.8558, 0.5595, 0.5235], ["Ta", 0.6417, 0.2323, 0.8222], ["O", 0.9516, 0.2043, 0.3247], ["O", 0.6871, 0.8197, 0.7191], ["O", 0.6074, 0.0765, 0.7054], ["Ta", 0.6855, 0.9643, 0.807], ["O", 0.7421, 0.1412, 0.5071], ["O", 0.8825, 0.3286, 0.1128], ["O", 0.1638, 0.9769, 0.3943], ["Ta", 0.4384, 0.0619, 0.2238], ["Ta", 0.3672, 0.7603, 0.3323], ["Ta", 0.8212, 0.876, 0.5604], ["O", 0.0354, 0.7206, 0.3341], ["O", 0.2647, 0.0513, 0.1745], ["O", 0.8212, 0.5973, 0.0896], ["Ta", 0.6978, 0.6584, 0.7784], ["O", 0.0894, 0.6576, 0.9379], ["O", 0.1409, 0.5511, 0.1727], ["O", 0.2572, 0.2774, 0.9536], ["O", 0.2965, 0.2484, 0.6755], ["O", 0.4302, 0.4176, 0.2389], ["Ta", 0.678, 0.2993, 0.5086], ["Ta", 0.6958, 0.9306, 0.1164], ["O", 0.7645, 0.8914, 0.9642], ["O", 0.6654, 0.5358, 0.8947], ["O", 0.2814, 0.9406, 0.9311], ["O", 0.5679, 0.4364, 0.466], ["O", 0.3324, 0.86, 0.6963], ["O", 0.2728, 0.593, 0.3768], ["In", 0.5626, 0.0502, 0.5181], ["O", 0.5419, 0.5868, 0.0863], ["Ta", 0.3245, 0.3305, 0.819], ["Ta", 0.4254, 0.4866, 0.3813], ["O", 0.8161, 0.3939, 0.4706], ["O", 0.2879, 0.7908, 0.4782], ["O", 0.9983, 0.2276, 0.7684], ["O", 0.5778, 0.065, 0.3316], ["O", 0.5234, 0.9831, 0.1012], ["O", 0.5216, 0.7004, 0.8306], ["O", 0.4759, 0.2236, 0.8432], ["O", 0.9096, 0.9484, 0.4464], ["O", 0.1727, 0.427, 0.7805], ["O", 0.8464, 0.9655, 0.7057], ["Ta", 0.0971, 0.575, 0.3433], ["In", 0.6747, 0.6244, 0.2263], ["In", 0.3005, 0.3467, 0.1192], ["O", 0.7139, 0.582, 0.6354], ["O", 0.1113, 0.9778, 0.6406], ["O", 0.9218, 0.4613, 0.6685], ["O", 0.3649, 0.0494, 0.5512], ["O", 0.7461, 0.1083, 0.8805], ["O", 0.3359, 0.1561, 0.3479], ["O", 0.4988, 0.6418, 0.3424], ["Ta", 0.2432, 0.94, 0.5473], ["In", 0.0142, 0.8894, 0.2866], ["O", 0.8823, 0.7247, 0.5687], ["In", 0.7936, 0.0833, 0.3308], ["O", 0.6478, 0.7906, 0.1684], ["Ta", 0.388, 0.8457, 0.8496], ["O", 0.4358, 0.4517, 0.8317], ["O", 0.5082, 0.2311, 0.5139], ["O", 0.6691, 0.3231, 0.9653], ["O", 0.1643, 0.2759, 0.2126], ["O", 0.9232, 0.4354, 0.9185]]}, "run_times": ["r²SCAN and HSE06 on the channel's crystal in our DFT code (4 atoms): 11 s on 16 vCPUs (Intel Xeon).", "melt, quench and vibrations of the glass with PET-MAD, 6 runs (96 atoms): 2,368 to 2,606 s each on 4 vCPUs (AMD EPYC).", "r²SCAN relaxation of the glass in our DFT code, 6 runs (96 atoms): 243 to 528 s each on 16 vCPUs (AMD EPYC).", "levels of the glass in our DFT code, once with HSE06 and twice with dielectric-dependent PBE0, 6 runs (96 atoms): 219 to 619 s each on 16 vCPUs (AMD EPYC, Intel Xeon).", "melt and quench of the insulator on the channel with PET-MAD, 10 runs (286 atoms): 1,297 to 4,021 s each on 16 vCPUs (AMD EPYC).", "r²SCAN relaxation of the stack in our DFT code, 10 runs (376 atoms): 356 to 1,114 s each on 16 vCPUs (AMD EPYC, Intel Xeon)."]}